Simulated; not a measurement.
{"formula": "Mg2Ru5SiB2", "space_group": "P4/mbm", "property": "Bader charges", "method": {"name": "r²SCAN, with Bader's analysis of the density", "program": "our DFT code", "known_error": "In our tests on over 100 crystals, our DFT code's and VASP's mean charges of an element differed by 0.01 e in the median, and by about 0.3 e at most, in perchlorates, where our DFT code's match a calculation with all the electrons."}, "notes": ["A Bader charge is not an oxidation state: in a salt it's usually smaller, and in an alloy it also counts how the atoms share the space.", "Our own script averages the atoms' charges, and gives any maximum of the density on a bond between two like atoms of a non-metal or metalloid to those atoms.", "Electrons between the atoms, as in an electride, count as an atom's unless the density has a maximum there."], "caution": "The crystal's structure or ground state is in some doubt; see the notes after the results.", "structure": {"cell": {"a": 9.24, "c": 2.913}, "sites": [["Mg", "4g", 0.1753, 0.6753, 0], ["Ru", "2c", 0, 0.5, 0.5], ["Ru", "8j", 0.0681, 0.2082, 0.5], ["Si", "2a", 0, 0, 0], ["B", "4g", 0.3735, 0.8735, 0]], "relaxed_in": "r²SCAN", "starting_structure": "a calculated one from the Alexandria database"}, "values": {"mean_charges_e": {"Mg": 1.63, "Ru": -0.62, "Si": 0.48, "B": -0.31}, "mean_basin_volumes_Å3": {"Mg": 5.1, "Ru": 17.5, "Si": 10.9, "B": 7.9}}, "ground_state": {"method": "r²SCAN", "program": "our DFT code", "energy_above_hull_meV_per_atom": 32, "magnetic_order": "antiferromagnetic", "kind_of_order_is_decided_in_this_method": false}, "notes_on_the_results": {"notes": ["The remaining notes are on the crystal's structure and ground state.", "The magnetic order is undecided, since the lowest states are too close to rank with confidence. DFT often gives a metal weak moments that the real one lacks, so this one's may not be real."]}, "run_times": {"this_property": ["Our DFT code, r²SCAN single point with Bader charges (40 atoms, 180 k-points, spin-polarised): 2.6 min on 16 vCPUs (AMD EPYC)."]}}